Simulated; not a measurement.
{"formula": "Ca2Al3Si3O13", "space_group": "P2_1/m", "property": "refractive index and optical absorption", "method": {"name": "r²SCAN by independent particles, moved to HSE06's gap, without excitons, local fields, phonons or spin–orbit coupling", "program": "dft", "known_error": "We have no test on magnets, and in our tests on 54 other crystals with direct gaps over 1.2 eV, it missed the refractive index measured below the gap by 3% on average."}, "notes": ["The onsets share the error of HSE06's gap. We have no test on such magnets, and in our tests on 44 magnetic insulators of 3d metals HSE06 missed the measured gap by 0.7 eV on average.", "Coordinates of k are in the reciprocal axes of the conventional cell.", "The remaining notes are on the crystal's structure and ground state.", "Where the moments lie on non-metals, the gap in r²SCAN can be far narrower than a hybrid functional's.", "r²SCAN can choose the wrong magnetic order, or give one to a crystal that really has none."], "caution": "Some of these results are doubtful; see the notes after them.", "structure": {"cell": {"a": 8.788, "b": 5.598, "c": 10.064, "beta": 114.48}, "sites": [["Ca", "2e", 0.1103, 0.25, 0.3604], ["Ca", "2e", 0.6602, 0.25, 0.0731], ["Al", "2a", 0, 0, 0], ["Al", "2d", 0.5, 0, 0.5], ["Al", "2e", 0.4362, 0.25, 0.7279], ["Si", "2e", 0.0828, 0.25, 0.7642], ["Si", "2e", 0.3679, 0.25, 0.1809], ["Si", "2e", 0.7901, 0.25, 0.4449], ["O", "2e", 0.1669, 0.25, 0.0805], ["O", "2e", 0.2779, 0.25, 0.8], ["O", "2e", 0.3923, 0.25, 0.353], ["O", "2e", 0.5678, 0.25, 0.6278], ["O", "2e", 0.8314, 0.25, 0.3073], ["O", "2e", 0.8498, 0.25, 0.958], ["O", "2e", 0.9749, 0.25, 0.5857], ["O", "4f", 0.0196, 0.02, 0.8261], ["O", "4f", 0.3085, 0.5053, 0.547], ["O", "4f", 0.4586, 0.0149, 0.148]], "relaxed_in": "r²SCAN", "starting_structure": "a calculated one from the Alexandria database"}, "values": {"refractive_index_at_long_wavelengths": 1.76, "electronic_permittivity": 3.11, "refractive_index_at_589_nm": 1.87, "refractive_index_at_589_nm_by_polarisation": {"along b": 1.84, "at 3° from a": 1.82, "nearly perpendicular to the ab plane": 1.97}, "birefringence_at_long_wavelengths": 0.076, "birefringence_at_589_nm": 0.153, "abbe_number": null, "onset_of_direct_absorption_at_1_per_μm_eV": 1.96, "onset_above_band_gap_eV": 0.13, "onset_of_direct_absorption_at_10_per_μm_eV": 2.42, "direct_absorption_at_589_nm_per_μm": 4.1, "efficiency_of_an_ideal_solar_cell_0.5_μm_thick_by_direct_absorption_percent": 22.5}, "ground_state": {"method": "r²SCAN", "program": "dft", "energy_above_hull_meV_per_atom": 68, "magnetic_order": "ferromagnetic", "kind_of_order_is_decided_in_this_method": false}, "notes_on_the_results": {"notes": ["Every transition is moved up by 1.26 eV, which makes the least direct gap 1.83 eV, as in HSE06. That is also its band gap.", "The transition across r²SCAN's least direct gap, at the zone-boundary point k = (0, 0, 0.5), is forbidden or nearly so: its Kane energy 2|p|²/m is under 0.01 eV. No transition at that point up to 3.0 eV higher has a mean Kane energy of 1 eV.", "Some polarisation reaches 1 per μm at 1.91 eV, and at 2.35 eV all of them do, a spread of 0.44 eV. The first polarisation lies along b and the last at 42° from a, 90° apart.", "Up to 9 eV, the mean ε₂, smoothed by 0.1 eV, has a peak of 1.5 at 2.5 eV.", "Light of 589 nm lies above the direct gap, so the index there is the real part of a complex one, which we haven't tested and which can change fast with the wavelength. The mean index doesn't rise from 656 nm to 486, where it is 1.94 and 1.75, so it has no Abbe number.", "Sunlight (AM1.5G) offers 18.8 mA/cm² above the band gap of 1.83 eV, of which a film 500 nm thick on a mirror, with no reflection at its front, absorbs 16.0. With only the radiative loss of a perfect absorber with that gap, a film's efficiency would be 22.5%. That is as uncertain as the absorption near the edge.", "The shift exceeds the gap that it corrects, so the strength of the absorption near the edge is uncertain. Where that absorption is strong, the index is uncertain too, even at long wavelengths. In a magnet one shift for all transitions is crude, and those within an ion's own shell, which colour many such crystals, are missing.", "The remaining notes are on the crystal's structure and ground state.", "The magnetic order is undecided, since the lowest states are too close to rank with confidence."]}, "run_times": {"this_property": ["HSE06 single point (42 atoms, 16 k-points, spin-polarised): 1.9 min on 16 vCPUs (Intel Xeon).", "r²SCAN single point with independent-particle optics (42 atoms, 100 k-points, 50-point k-mesh for the optics, 246 bands, k·p interpolation between the k-points, spin-polarised): 2.1 min on 16 vCPUs (AMD EPYC).", "r²SCAN single point with independent-particle optics (42 atoms, 100 k-points, 1 k-point for the optics, 71 empty bands, spin-polarised): 74 s on 16 vCPUs (AMD EPYC).", "Together these used 83 vCPU-minutes."]}}